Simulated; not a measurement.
{"formula": "ScMgIrSn", "space_group": "F-43m", "property": "Mössbauer parameters", "of": {"nucleus": "193Ir"}, "method": {"name": "r²SCAN", "program": "dft", "known_error": "In our tests its isomer shifts missed 7 measured ones by 0.12 mm/s on average, of a range of 2.5, but none was in an alloy."}, "notes": ["The parameters are for atoms at rest. They are calculated with harder PAW data than usual. Velocities are for the γ ray of 73 keV.", "The isomer shift is against Ir metal, from the density at the nucleus by a straight line that is fitted to the measured shifts of 7 sites. So few sites make the known error itself unsure, and five of them are complex ions, which we calculated in salts of our own choice.", "The values leave out spin–orbit coupling.", "The remaining notes are on the crystal's structure and ground state.", "In an intermetallic compound, boride, carbide or silicide of a transition metal, the gap in r²SCAN can be too wide as well as too narrow."], "values": {"sites": {"Ir": {"isomer_shift_mm_per_s": -0.13, "quadrupole_splitting_mm_per_s": 0}}}, "structure": {"cell": {"a": 6.562}, "sites": [["Sc", "4a", 0, 0, 0], ["Mg", "4c", 0.25, 0.25, 0.25], ["Ir", "4d", 0.75, 0.75, 0.75], ["Sn", "4b", 0.5, 0.5, 0.5]], "relaxed_in": "r²SCAN", "starting_structure": "a calculated one from the Open Quantum Materials Database"}, "ground_state": {"method": "r²SCAN", "program": "dft", "energy_above_hull_meV_per_atom": 102, "magnetic_order": "none"}, "notes_on_the_results": {"notes": ["By Löwdin's projections, Ir's d orbitals hold 8.27 electrons. These counts move charge from anions to cations, so they compare only between sites with like neighbours, and to about 0.03 electron."]}, "run_times": {"this_property": ["r²SCAN single point with electric field gradients (4 atoms, 8×8×8 k-mesh, 800 eV cutoff): 11 s on 4 vCPUs (AMD EPYC).", "r²SCAN single point (4 atoms, 8×8×8 k-mesh): 7 s on 4 vCPUs (AMD EPYC).", "Together these used 72 vCPU-seconds."]}}